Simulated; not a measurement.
{"material": "amorphous Zr₂Al₂O₇", "defect": "Co in place of Al", "method": "These results are calculated by density functional theory, in the hybrid HSE06 unless a key names another functional. The film is modelled by 6 periodic cells, with no surface, which were chosen from 8 for a low energy and a wide gap. First the learned potential PET-MAD-S 1.6 quenched them from the melt at about 60 K/ps, with springs to keep hot anions from pairing. r²SCAN then aged each by keeping whichever of over 100 local disturbances lowered it, and r²SCAN+rVV10 relaxed it to zero stress. Plain r²SCAN then relaxed its atoms once more. Each site is a random Al atom of a cell. The film only relaxes about the defect, and isn't melted or annealed with it, so an impurity that was there during growth may be bonded otherwise. Our plane-wave PAW DFT code relaxed each charge at fixed volume and spin, first in r²SCAN (500 eV) from distorted starts and from the neighbouring charges' structures, and then in HSE06 (450 eV) from the best of those, at Γ. Spin–orbit coupling and zero-point motion are left out. Charged cells have Kumagai and Oba's correction, and vertical levels that of Gake et al., both in our own code, with the film's dielectric constants from perturbation theory in r²SCAN, at Γ in one to three of its cells.", "known_error": "In our tests, mostly on vacancies, H and main-group guests in oxides and nitrides, a site's thermodynamic level in HSE06 moved by 0.05 eV in VASP at the same structures (root mean square), by 0.2 in a cell four times as large, and by 0.2 with 60% more starts, which moved a mean of six sites by 0.1. Most hardly moved, and a few by 1 eV or more. Those starts moved HSE06's vertical levels by 0.4 eV, and formation energies in both HSE06 and r²SCAN by 0.2, apart from two sites in Si₃N₄. Where we compared them, HSE06's gaps of such cells lay from about 1.5 eV under measured ones (SiO₂ and AlN) to about 1 over (Nb₂O₅), so whether a level near an edge is in a real film's gap isn't settled.", "check_against_measurements": "In HSE06, eleven vertical levels in amorphous oxides were 0.9 eV from measured absorption, photoemission and detrapping energies (root mean square), which misses our bar of 0.6, though an absorption also has the attraction that these leave out. The error in a change was 1.2 eV, against 2.1 for predicting none. HSE06's thermodynamic levels in two silicate glasses failed against redox potentials in melts: under 80% of pairs were in order, and changes were worse than predicting none. A melt compensates each charge and these cells don't, and the errors follow the defect's charge, by about 1 eV for each unit.", "definitions": "A level is the Fermi level at which two relaxed charges are equal in energy, whatever barrier lies between them. A vertical level keeps the atoms of its first charge, and has no attraction between electron and hole. Each method's edges are its own highest filled and lowest empty levels of the same cell with nothing added. They can be tail states, and they and the film's own traps can lie on the miscoordinated atoms that a fast quench leaves. U is the level at which a charge gains an electron less that at which it loses one. It is given only at sites where every carrier is on or beside the defect, and the spin on the Co changes in both steps with no bond between anions made or broken, so its mean needn't be the difference of the mean levels. A carrier counts as spread if under about half of it lies in a sphere of 15 atoms' volume. So small a cell can't hold a shallow, hydrogen-like state. A state with no unpaired electron is spin-restricted. Each method has its own state of each charge, which is the lowest that it found, except that one with a spread carrier has to be 0.7 eV lower to count, and one with a carrier trapped elsewhere 0.5 eV. Charges that weren't tried can be lower, as the film itself can trap further carriers. A bond is any contact within 0.45 Å of the covalent radii's sum that no third atom bridges at over 80°. Formation energies have the Fermi level at the method's own valence edge, and exchange atoms with fcc Co and fcc Al. They leave out what the glass itself gained, where undoing the defect shows a gain. If the Co held all the change, its formal valence would be the charge plus 3. An atom's spin or share is that in its Voronoi cell.", "charges_tried": ["+1", "0", "−1", "−2"], "site": "4 of 6", "place_angstrom": [9.9, 3.07, 6.56], "bonds_of_the_Al_that_was_there_in_r2scan": "O at 1.70, O at 1.72, O at 1.73, O at 1.75 Å", "the_host_cells_atoms_by_number_of_bonds_in_r2scan": {"Al": {"4": 10, "5": 8, "6": 2}, "O": {"2": 2, "3": 54, "4": 13, "5": 1}, "Zr": {"5": 1, "6": 8, "7": 10, "8": 1}}, "structure_before_relaxing_made_from_the_r2scan_host": {"lattice_angstrom": [[10.825, 0.363, -0.146], [0.36, 10.8, 0.11], [-0.147, 0.114, 10.931]], "positions_angstrom": {"Al1": [8.62, 1.6, 8.9], "Al2": [7.58, 10.21, 0.3], "Al3": [7.28, 7.01, 9.49], "Al4": [2.55, 7.29, 1.94], "Al5": [4.23, 2.61, 1.33], "Al6": [7.4, 5.77, 1.21], "Al7": [0.47, 0.32, 7.69], "Al8": [0.63, 0.97, 4.49], "Al9": [3.41, 1.1, 4.15], "Al10": [5.43, 6.5, 3.53], "Al11": [4.3, 4.5, 7.26], "Al12": [2.96, 9.18, 3.81], "Al13": [6.0, 3.12, 3.83], "Al14": [-0.04, 1.85, 0.77], "Al15": [7.26, 8.46, 2.86], "Al16": [5.66, 9.37, 5.38], "Al17": [8.4, 4.58, 8.65], "Al18": [2.14, 2.72, 6.81], "Al19": [8.94, 8.15, 7.1], "O20": [10.21, 2.54, 4.97], "O21": [6.53, 9.32, 1.5], "O22": [3.67, 8.76, 9.24], "O23": [0.43, 10.71, 1.55], "O24": [4.21, 10.71, 0.08], "O25": [4.81, 0.51, 8.17], "O26": [4.79, 2.16, 4.75], "O27": [2.15, 1.82, 5.27], "O28": [8.53, 4.0, 7.0], "O29": [3.69, 6.69, 3.3], "O30": [4.61, 6.11, 6.29], "O31": [0.76, 6.1, 5.64], "O32": [2.18, 10.78, 3.63], "O33": [6.29, 4.76, 0.22], "O34": [-0.23, 4.74, 3.29], "O35": [3.4, 4.2, 1.33], "O36": [8.05, 9.9, 3.7], "O37": [4.32, 10.17, 4.61], "O38": [8.63, 4.89, 4.64], "O39": [10.26, 11.22, 3.91], "O40": [4.17, 5.38, 8.77], "O41": [3.5, 7.03, 0.4], "O42": [6.34, 9.62, 10.0], "O43": [1.32, 6.0, 1.52], "O44": [7.97, 8.26, 8.53], "O45": [9.11, 2.29, 1.45], "O46": [7.23, 1.41, 7.67], "O47": [8.36, 7.0, 5.92], "O48": [5.66, 8.69, 7.03], "O49": [9.15, 9.68, 1.04], "O50": [2.59, 8.17, 5.22], "O51": [3.8, 2.76, 7.63], "O52": [1.46, 5.86, 9.66], "O53": [1.82, 1.6, 0.18], "O54": [6.36, 6.85, 2.08], "O55": [3.65, 8.99, 2.11], "O56": [10.57, 7.65, 7.48], "O57": [10.7, 8.15, 10.39], "O58": [1.82, 1.35, 8.07], "O59": [0.53, 3.49, 7.22], "O60": [8.59, 10.71, 9.57], "O61": [8.31, 6.47, 10.85], "O62": [1.35, 8.34, 2.83], "O63": [5.57, 7.18, 9.95], "O64": [4.28, 2.88, 10.47], "O65": [8.04, 4.44, 2.07], "O66": [5.87, 3.84, 6.74], "O67": [10.41, 8.63, 4.76], "O68": [6.79, 1.08, 0.3], "O69": [8.05, 3.19, 9.64], "O70": [8.78, 9.86, 6.69], "O71": [3.44, 1.49, 2.39], "O72": [2.33, 7.25, 7.62], "O73": [7.53, 2.31, 4.31], "O74": [1.0, 10.54, 6.13], "O75": [5.95, 4.93, 4.22], "O76": [0.12, 3.72, 0.63], "O77": [2.59, 4.58, 6.71], "O78": [10.08, 1.5, 10.01], "O79": [9.78, 1.59, 7.48], "O80": [2.48, 4.45, 4.0], "O81": [8.9, 7.62, 2.83], "O82": [6.11, 8.03, 4.27], "O83": [0.55, 2.24, 2.78], "O84": [1.88, 9.37, 0.04], "O85": [9.94, 5.39, 8.88], "O86": [7.17, 5.76, 8.25], "O87": [0.75, 9.53, 8.53], "O88": [5.77, 2.88, 2.13], "O89": [6.55, 10.82, 5.9], "Zr90": [4.49, 7.41, 8.03], "Zr91": [0.79, 5.48, 7.75], "Zr92": [1.76, 7.99, 9.61], "Zr93": [8.18, 0.37, 4.97], "Zr94": [7.35, 2.85, 0.66], "Zr95": [2.52, 10.81, 1.46], "Zr96": [4.41, 5.19, -0.19], "Zr97": [9.41, 3.4, 3.21], "Zr98": [10.46, 10.26, 10.58], "Zr99": [5.48, 1.82, 6.74], "Zr100": [9.79, 6.57, 4.32], "Zr101": [1.53, 4.06, 2.33], "Zr102": [7.21, 5.27, 6.0], "Zr103": [2.76, 5.99, 5.14], "Zr104": [10.26, 9.55, 2.82], "Zr105": [10.56, 6.12, 10.76], "Zr106": [4.77, 8.91, 11.19], "Zr107": [3.39, 1.39, 9.45], "Zr108": [0.95, 8.51, 6.37], "Zr109": [7.04, 10.16, 8.16], "Co110": [9.9, 3.07, 6.56]}}, "gap_in_hse06_ev": 5.17, "gap_in_r2scan_ev": 4.0, "levels": [{"charges": "+1/0", "above_valence_edge_in_hse06_ev": 0.79, "below_conduction_edge_in_hse06_ev": 4.38, "above_valence_edge_in_r2scan_ev": 0.66}, {"charges": "0/−1", "above_valence_edge_in_hse06_ev": 2.36, "below_conduction_edge_in_hse06_ev": 2.81, "above_valence_edge_in_r2scan_ev": 1.93}, {"charges": "−1/−2", "above_valence_edge_in_hse06_ev": 4.66, "below_conduction_edge_in_hse06_ev": 0.51, "above_valence_edge_in_r2scan_ev": 3.48}], "vertical_levels": [{"from_charge": "+1", "to_charge": "0", "above_valence_edge_in_hse06_ev": 1.9, "below_conduction_edge_in_hse06_ev": 3.27}, {"from_charge": "0", "to_charge": "−1", "above_valence_edge_in_hse06_ev": 3.42, "below_conduction_edge_in_hse06_ev": 1.75}, {"from_charge": "−1", "to_charge": "0", "above_valence_edge_in_hse06_ev": 1.26, "below_conduction_edge_in_hse06_ev": 3.91}, {"from_charge": "−2", "to_charge": "−1", "above_valence_edge_in_hse06_ev": 2.93, "below_conduction_edge_in_hse06_ev": 2.24}], "u_by_charge_in_hse06_ev": {"0": 1.57, "−1": 2.29}, "gained_by_the_glass_itself_in_r2scan_ev": 0.07, "states_in_hse06": [{"charge": "+1", "unpaired_electrons": 3, "carriers": "on or beside the defect", "lowest_of_the_charges_tried_at_fermi_levels": "below 0.79 eV", "formation_energy_in_r2scan_ev": 5.26, "correction_included_in_hse06_ev": 0.18, "bonds_of_the_added_Co": "O at 1.72, O at 1.76, O at 1.79, O at 1.89, O at 1.92 Å", "atoms_with_most_spin": [{"atom": "Co110", "spin": 2.32}, {"atom": "O59", "spin": 0.32, "from_the_added_atom_angstrom": 1.8, "bonds": "Co at 1.79, Al at 1.91, Zr at 2.11 Å"}, {"atom": "O20", "spin": 0.11, "from_the_added_atom_angstrom": 1.7, "bonds": "Co at 1.72, Al at 1.81, Zr at 2.12 Å"}], "other_minima": [{"uncorrected_energy_over_this_in_hse06_ev": -0.01, "unpaired_electrons": 5, "carriers": "some trapped elsewhere in the film"}, {"uncorrected_energy_over_this_in_hse06_ev": 0.23, "unpaired_electrons": 1}, {"uncorrected_energy_over_this_in_hse06_ev": 0.26, "unpaired_electrons": 1, "carriers": "some trapped elsewhere in the film"}, {"uncorrected_energy_over_this_in_hse06_ev": 0.37, "unpaired_electrons": 5}], "unpaired_electrons_tried_in_either_method": [1, 3, 5], "starts": {"HSE06": 6, "r²SCAN": 20}, "largest_force_ev_per_angstrom": 0.016, "relaxed_positions_of_atoms_that_moved_over_0.15_angstrom": {"Al1": [8.6, 1.54, 8.63], "Al3": [7.33, 6.91, 9.6], "Al6": [7.58, 5.9, 1.51], "Al7": [0.32, 0.37, 7.8], "Al8": [0.77, 0.87, 4.73], "Al11": [4.24, 4.5, 7.44], "Al14": [0.2, 2.05, 0.85], "Al15": [7.35, 8.6, 2.98], "Al17": [8.41, 4.47, 8.8], "Al19": [8.8, 8.06, 7.13], "O20": [10.65, 2.76, 4.83], "O21": [6.63, 9.14, 1.49], "O23": [0.42, 10.91, 1.39], "O27": [2.29, 1.76, 5.33], "O28": [8.38, 3.82, 7.17], "O33": [6.61, 4.7, 0.02], "O34": [-0.31, 4.85, 3.21], "O36": [8.29, 9.9, 3.71], "O38": [8.96, 4.64, 5.02], "O39": [10.28, 11.46, 4.0], "O40": [4.21, 5.42, 8.94], "O43": [1.31, 6.16, 1.53], "O45": [9.3, 2.45, 1.29], "O46": [7.17, 1.3, 7.54], "O54": [5.88, 6.4, 1.78], "O56": [10.45, 7.59, 7.4], "O61": [8.4, 6.53, 10.99], "O62": [1.4, 8.57, 2.71], "O64": [4.35, 2.76, 10.5], "O65": [8.01, 4.37, 2.24], "O67": [10.42, 8.55, 4.53], "O68": [6.88, 1.05, 0.63], "O69": [8.16, 2.98, 9.64], "O75": [6.08, 4.99, 4.3], "O76": [0.3, 3.86, 0.54], "O77": [2.51, 4.57, 6.84], "O78": [10.28, 1.19, 9.23], "O79": [9.57, 1.58, 6.88], "O81": [8.35, 7.11, 2.82], "O83": [0.69, 2.46, 2.59], "O87": [0.79, 9.43, 8.42], "Zr93": [8.19, 0.41, 5.17], "Zr96": [4.73, 5.33, 0.02], "Zr97": [9.56, 3.39, 3.13], "Zr101": [1.63, 4.28, 2.31], "Zr102": [7.19, 5.17, 6.13], "Zr104": [10.37, 9.89, 2.8], "Co110": [9.74, 3.32, 6.17]}}, {"charge": "0", "unpaired_electrons": 4, "carriers": "on or beside the defect", "lowest_of_the_charges_tried_at_fermi_levels": "above 0.79 eV and below 2.36 eV", "formation_energy_in_r2scan_ev": 5.92, "bonds_of_the_added_Co": "O at 1.75, O at 1.78, O at 1.86, O at 1.92 Å", "atoms_with_most_spin": [{"atom": "Co110", "spin": 3.15}, {"atom": "O20", "spin": 0.25, "from_the_added_atom_angstrom": 1.8, "bonds": "Co at 1.75, Al at 1.81, Zr at 2.11 Å"}, {"atom": "O28", "spin": 0.19, "from_the_added_atom_angstrom": 1.8, "bonds": "Al at 1.75, Co at 1.78, Zr at 2.06 Å"}, {"atom": "O59", "spin": 0.15, "from_the_added_atom_angstrom": 1.9, "bonds": "Al at 1.83, Co at 1.86, Zr at 2.04 Å"}], "other_minima": [{"uncorrected_energy_over_this_in_hse06_ev": 0.15, "unpaired_electrons": 2}, {"uncorrected_energy_over_this_in_hse06_ev": 0.56, "unpaired_electrons": 0}], "unpaired_electrons_tried_in_either_method": [0, 2, 4], "starts": {"HSE06": 5, "r²SCAN": 21}, "largest_force_ev_per_angstrom": 0.02, "relaxed_positions_of_atoms_that_moved_over_0.15_angstrom": {"Al6": [7.54, 5.9, 1.45], "Al8": [0.75, 0.88, 4.71], "Al14": [0.07, 1.97, 0.62], "O20": [10.56, 2.72, 4.82], "O21": [6.6, 9.16, 1.49], "O27": [2.26, 1.76, 5.36], "O28": [8.39, 3.93, 7.07], "O33": [6.56, 4.74, 0.05], "O34": [-0.28, 4.83, 3.15], "O36": [8.22, 9.88, 3.7], "O38": [8.78, 4.79, 4.78], "O39": [10.28, 11.37, 4.04], "O45": [9.23, 2.39, 1.31], "O54": [5.86, 6.46, 1.76], "O62": [1.39, 8.48, 2.77], "O64": [4.41, 2.78, 10.52], "O67": [10.4, 8.57, 4.57], "O68": [6.88, 1.04, 0.54], "O76": [0.23, 3.82, 0.46], "O78": [10.21, 1.49, 9.85], "O79": [9.72, 1.5, 7.3], "O81": [8.34, 7.12, 2.77], "O83": [0.64, 2.41, 2.5], "Zr96": [4.69, 5.33, -0.02], "Zr97": [9.55, 3.4, 3.1], "Zr101": [1.59, 4.2, 2.22], "Zr104": [10.38, 9.82, 2.81], "Co110": [9.83, 3.17, 6.35]}}, {"charge": "−1", "unpaired_electrons": 3, "carriers": "on or beside the defect", "lowest_of_the_charges_tried_at_fermi_levels": "above 2.36 eV and below 4.66 eV", "formation_energy_in_r2scan_ev": 7.85, "correction_included_in_hse06_ev": 0.04, "bonds_of_the_added_Co": "O at 1.86, O at 1.86, O at 1.91, O at 1.96 Å", "atoms_with_most_spin": [{"atom": "Co110", "spin": 2.67}], "other_minima": [{"uncorrected_energy_over_this_in_hse06_ev": 0.06, "unpaired_electrons": 3}], "unpaired_electrons_tried_in_either_method": [1, 3], "starts": {"HSE06": 3, "r²SCAN": 19}, "largest_force_ev_per_angstrom": 0.021, "relaxed_positions_of_atoms_that_moved_over_0.15_angstrom": {"Al6": [7.54, 5.92, 1.46], "Al8": [0.74, 0.91, 4.72], "Al14": [0.07, 1.99, 0.61], "Al15": [7.31, 8.6, 2.97], "O20": [10.6, 2.76, 4.75], "O21": [6.59, 9.18, 1.5], "O27": [2.28, 1.75, 5.38], "O28": [8.37, 3.97, 7.01], "O33": [6.55, 4.74, 0.03], "O34": [-0.26, 4.86, 3.13], "O36": [8.22, 9.9, 3.73], "O39": [10.27, 11.35, 4.07], "O43": [1.31, 6.13, 1.45], "O45": [9.24, 2.4, 1.32], "O54": [5.86, 6.47, 1.75], "O59": [0.61, 3.47, 7.45], "O62": [1.38, 8.49, 2.79], "O64": [4.4, 2.77, 10.51], "O67": [10.4, 8.57, 4.58], "O68": [6.89, 1.06, 0.54], "O76": [0.23, 3.84, 0.42], "O78": [10.19, 1.49, 9.87], "O79": [9.7, 1.37, 7.31], "O81": [8.34, 7.15, 2.76], "O83": [0.67, 2.43, 2.43], "Zr93": [8.16, 0.4, 5.14], "Zr96": [4.69, 5.33, -0.03], "Zr97": [9.57, 3.42, 3.13], "Zr101": [1.58, 4.22, 2.2], "Zr104": [10.36, 9.83, 2.84]}}, {"charge": "−2", "unpaired_electrons": 2, "carriers": "on or beside the defect", "lowest_of_the_charges_tried_at_fermi_levels": "above 4.66 eV", "formation_energy_in_r2scan_ev": 11.33, "correction_included_in_hse06_ev": 0.28, "bonds_of_the_added_Co": "O at 1.89, O at 1.90, O at 1.92, O at 2.10 Å", "atoms_with_most_spin": [{"atom": "Co110", "spin": 2.26}, {"atom": "Zr100", "spin": -0.14, "from_the_added_atom_angstrom": 3.0, "bonds": "O at 2.03, O at 2.06, O at 2.15, O at 2.19, O at 2.20, O at 2.26 Å"}, {"atom": "Zr91", "spin": -0.13, "from_the_added_atom_angstrom": 2.8, "bonds": "O at 2.01, O at 2.05, O at 2.13, O at 2.20, O at 2.26, O at 2.27, O at 2.45 Å"}], "other_minima": [{"uncorrected_energy_over_this_in_hse06_ev": 0.11, "unpaired_electrons": 4, "carriers": "some trapped elsewhere in the film"}, {"uncorrected_energy_over_this_in_hse06_ev": 0.2, "unpaired_electrons": 4, "carriers": "some trapped elsewhere in the film"}, {"uncorrected_energy_over_this_in_hse06_ev": 0.27, "unpaired_electrons": 2, "carriers": "some trapped elsewhere in the film"}, {"uncorrected_energy_over_this_in_hse06_ev": 0.71, "unpaired_electrons": 0}], "unpaired_electrons_tried_in_either_method": [0, 2, 4], "starts": {"HSE06": 5, "r²SCAN": 16}, "largest_force_ev_per_angstrom": 0.013, "relaxed_positions_of_atoms_that_moved_over_0.15_angstrom": {"Al1": [8.69, 1.55, 8.69], "Al3": [7.28, 6.87, 9.6], "Al6": [7.68, 6.02, 1.6], "Al8": [0.73, 0.94, 4.76], "Al11": [4.25, 4.51, 7.42], "Al14": [0.08, 2.0, 0.58], "Al15": [7.37, 8.65, 3.05], "Al19": [8.82, 8.04, 7.17], "O20": [10.59, 2.79, 4.76], "O21": [6.61, 9.18, 1.56], "O27": [2.28, 1.77, 5.39], "O28": [8.3, 3.88, 6.98], "O33": [6.51, 4.65, -0.13], "O36": [8.29, 9.93, 3.8], "O39": [10.28, 11.4, 4.12], "O40": [4.14, 5.43, 8.92], "O43": [1.29, 6.15, 1.46], "O45": [9.25, 2.4, 1.27], "O46": [7.21, 1.31, 7.5], "O52": [1.33, 5.97, 9.57], "O54": [5.93, 6.42, 1.73], "O56": [10.49, 7.61, 7.35], "O59": [0.59, 3.44, 7.46], "O61": [8.35, 6.57, 11.0], "O62": [1.39, 8.53, 2.82], "O64": [4.36, 2.73, 10.51], "O67": [10.43, 8.56, 4.61], "O68": [6.87, 1.07, 0.56], "O69": [8.1, 3.03, 9.55], "O70": [8.63, 9.72, 6.75], "O76": [0.24, 3.85, 0.41], "O78": [10.23, 1.46, 9.77], "O79": [9.63, 1.29, 7.15], "O81": [8.37, 7.17, 2.86], "O83": [0.67, 2.44, 2.41], "O85": [9.79, 5.44, 8.87], "Zr93": [8.25, 0.55, 5.36], "Zr96": [4.71, 5.32, -0.02], "Zr97": [9.57, 3.38, 3.12], "Zr100": [9.81, 6.47, 4.46], "Zr101": [1.57, 4.24, 2.21], "Zr104": [10.31, 9.85, 2.91], "Co110": [9.97, 4.01, 6.1]}}]}